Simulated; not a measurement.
{"formula": "KY3F10", "space_group": "Fm-3m", "property": "point defect", "of": {"defect": "interstitial Y"}, "method": {"name": "HSE06 supercell at one k-point, with the atoms held where r²SCAN left them after a search in PBEsol, and corrected for its size", "program": "VASP 6.6.1, with our DFT code for the band gap and the permittivities, and pydefect 0.10.1 for the correction"}, "notes": ["Charges from +3 to −1 were calculated, in a supercell of 112 atoms whose images lie 11.5 Å apart. There, at one mean-value k-point, away from Γ, VASP relaxed twelve defect structures with PBEsol, and then, with r²SCAN, the best at each charge that the defect held. A relaxation stops, often at its first step in the second functional, once it is predicted to gain under 4 meV more in the first or 8 meV in the second, and that gain is counted. One that runs out of steps may have up to 50 meV left. The size correction (after Kumagai and Oba) uses a static permittivity of 9.4.", "Each charge's spin was chosen at a k-point that splits degenerate levels, and in PBEsol unless another came close there, so a higher one may be the true one. Only its likeliest places were calculated, so a lower one may have been missed. Only the nearest neighbours are listed, so longer bonds may be left out.", "The remaining notes are on the crystal's structure and ground state.", "The gap of a halide in r²SCAN is typically 25 to 35% too narrow, by our tests."], "caution": "Some of these results are doubtful; see the notes after them.", "structure": {"cell": {"a": 11.54}, "sites": [["K", "8c", 0.25, 0.25, 0.25], ["Y", "24e", 0.2599, 0, 0], ["F", "32f", 0.3879, 0.3879, 0.3879], ["F", "48h", 0, 0.1659, 0.1659]], "relaxed_in": "r²SCAN", "starting_structure": "a measured one from the Crystallography Open Database"}, "values": {"host_band_gap_eV": 9.16, "stable_charges": [3, 2, 1, 0, -1], "transition_levels": [{"charges": "+3/+2", "above_valence_band_eV": 6.59, "below_conduction_band_eV": 2.57}, {"charges": "+2/+1", "above_valence_band_eV": 7.17, "below_conduction_band_eV": 1.99}, {"charges": "+1/0", "above_valence_band_eV": 8.34, "below_conduction_band_eV": 0.82}, {"charges": "0/-1", "above_valence_band_eV": 9.07, "below_conduction_band_eV": 0.09}]}, "ground_state": {"method": "r²SCAN", "program": "our DFT code", "energy_above_hull_meV_per_atom": 0, "magnetic_order": "none"}, "notes_on_the_results": {"notes": ["VASP then ran HSE06 on five of the defect's structures and on the perfect cell, with the atoms held. Those are the states that were stable in r²SCAN or might become so, and the hybrid hasn't tested any other charge. The valence-band top is the perfect cell's highest level, moved by r²SCAN's step from its k-point to the true top, and the gap of 9.2 eV is HSE06's by our DFT code.", "As the Fermi level rises through the gap, the defect's charge goes from +3 to +2, then +1, then 0, then −1. (+3/+2) lies 6.59 eV above the valence-band top and 2.57 eV below the conduction-band bottom. (+2/+1) lies 7.17 eV above the valence-band top and 1.99 eV below the conduction-band bottom. (+1/0) lies 8.34 eV above the valence-band top and 0.82 eV below the conduction-band bottom. (0/−1) lies 9.07 eV above the valence-band top and 0.09 eV below the conduction-band bottom.", "Counting from the valence-band top, the study from r²SCAN's energies, in the same gap, has (+3/+2) at 6.47 eV; (+2/+1) at 6.95 eV; (+1/0) at 8.20 eV; (0/−1) at 8.81 eV.", "At a charge of +3, it has 12 F at 2.47 Å. At a charge of +2, with one unpaired electron and 58% of the atoms' spin on one Y, it has 12 F at 2.48 to 2.59 Å. At a charge of +1, with two unpaired electrons and 55% of the atoms' spin on one Y, it has 12 F at 2.62 Å and 6 Y at 3.12 Å. At a charge of 0, with one unpaired electron and 51% of the atoms' spin on one Y, it has 12 F at 2.55 to 2.75 Å and 6 Y at 3.09 Å. At a charge of −1, it has 12 F at 2.72 Å and 6 Y at 3.07 Å.", "The level (0/−1) lies so near the conduction-band bottom that the charge −1 may not be stable. In the study in r²SCAN, the last electron at a charge of −1 is bound hardly more deeply, if at all, than one that traps itself in the perfect crystal, which gains 1.15 eV with its self-interaction avoided. So it may belong or pass to the host, and that charge may not be stable. HSE06 often makes so wide a gap too narrow, by a few tenths of an eV or, in the widest, by over 2 eV, so levels may lie further from one edge or both than is given, and one just inside the true gap may be missed."], "on_the_method": {"known_error": "This sort of defect wasn't checked systematically, but donors' levels deeper than 0.1 eV were 0.3 eV from measured ones on average, and anion vacancies' 0.5 eV."}}, "run_times": {"this_property": ["Our DFT code, r²SCAN single point (28 atoms, 3×3×3 k-mesh): 7 s on 4 vCPUs (AMD EPYC).", "Our DFT code, HSE06 single point (28 atoms, 16 k-points): 31 s on 16 vCPUs (AMD EPYC).", "Our DFT code, r²SCAN single point with band energies (28 atoms, 4×4×4 k-mesh, bands at 4 k-points): 10 s on 4 vCPUs (AMD EPYC).", "Our DFT code, r²SCAN DFPT Γ-point phonons, permittivity and Born charges with their ground state (28 atoms, 3×3×3 k-mesh, further k-points of its own for the field's response): 38 s on 16 vCPUs (AMD EPYC).", "pydefect, finite-size charge corrections, 19 runs: 2 to 4 s each on 4 vCPUs, summing to 47 s.", "Its runs, timed or not, include those on the perfect crystal, and the semilocal search for the defect's structures."]}}